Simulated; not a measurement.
{"formula": "CoSO4", "space_group": "Cmcm", "property": "magnetic ordering temperature, exchange couplings and magnons", "method": {"name": "r²SCAN+U (U = 2.3 eV on Co) fit to collinear orders' energies, with a classical Monte Carlo", "program": "The DFT code and UppASD 6.0.2", "known_error": "On oxides and fluorides with a U it was mostly too low, and came within a quarter of the measured ordering temperature for 7 of 9 in our first test but only 1 of 11 in a second, where it gave 0.1 to 2 times the measured one, and it was far too high for a ferromagnetic iodide."}, "notes": ["The couplings are from the energies of collinear orders, with the relaxed crystal held. 15 runs were made, in cells of up to 24 atoms. The k-meshes have 36 to 72 points.", "The magnons are from linear spin-wave theory without anisotropy.", "The Curie–Weiss temperature is much rougher than an ordering temperature, and can have the wrong sign where couplings compete.", "A coupling's neighbours are the number of such pairs that an atom of its first site has, on average.", "With the same couplings, quantum spins S would have mean-field and Curie–Weiss temperatures (S + 1)/S times as large as these classical ones.", "With a U the couplings and magnons may still be too strong. Classical spins order too low, which can hide that in the temperature.", "The remaining notes are on the crystal's structure and ground state.", "In our tests on oxides, the gap in r²SCAN with a U missed measured ones by 0.5 eV on average, and was about as often too wide as too narrow.", "r²SCAN+U can choose the wrong magnetic order, or give one to a crystal that really has none."], "structure": {"cell": {"a": 5.19, "b": 7.905, "c": 6.536}, "sites": [["Co", "4a", 0, 0, 0], ["S", "4c", 0, 0.3508, 0.25], ["O", "8f", 0, 0.2503, 0.0624], ["O", "8g", 0.2348, 0.4616, 0.25]], "relaxed_in": "r²SCAN+U (U = 2.3 eV on Co)", "starting_structure": "a calculated one from the Materials Project"}, "values": {"neel_temperature_K": 18, "mean_field_temperature_K": 24, "curie_weiss_temperature_K": -31, "model_keeps_the_order": true, "magnon_bandwidth_meV": 6.2, "fastest_magnon_speed_km_per_s": 2.9, "slowest_magnon_speed_km_per_s": 0.39, "mean_spins_with_what_they_induce_μB": {"Co": 3.0}, "chief_couplings": [{"pair": "Co–Co", "distance_Å": 3.27, "neighbours": 2, "spins": "parallel", "J_meV": 0.45}, {"pair": "Co–Co", "distance_Å": 5.19, "neighbours": 2, "spins": "parallel", "J_meV": -0.95}, {"pair": "Co–Co", "distance_Å": 5.75, "neighbours": 8, "spins": "opposed", "J_meV": -0.89}, {"pair": "Co–Co", "distance_Å": 6.13, "neighbours": 4, "spins": "parallel", "J_meV": 0.05}, {"pair": "Co–Co", "distance_Å": 6.54, "neighbours": 2, "spins": "parallel", "J_meV": -0.01}]}, "measured": ["The measured magnetic order is antiferromagnetic, by neutron diffraction (quoted by Uryû, Journal of the Physical Society of Japan, 1963).", "A real order can be non-collinear, or repeat over a longer distance than any of the few arrangements that are calculated.", "Measured: Curie-Weiss temperature -47 K (α).", "Measured: Néel temperature 15.5 K (α, CrVO4 type)."], "ground_state": {"method": "r²SCAN+U", "program": "dft", "energy_above_hull_meV_per_atom": 0, "magnetic_order": "antiferromagnetic"}, "notes_on_the_results": {"notes": ["They are fitted to E = −Σ J e·e over pairs of unit vectors, so a positive J favours parallel spins. There are 6 couplings, out to 6.5 Å, which take in those of longer bonds. Of the couplings, 1 is too small to tell from none, and taken as none. The fit misses the energies by 0.01 meV per spin, where those energies span 8.3 meV per spin.", "All of one atom's couplings add up to: Co +6.33 meV. In such a sum each counts as positive where it favours this order. In the model, parallel spins lie 7.2 meV per spin above this order, with the structure held.", "In the model this order is stable against every small turn, so no spiral, canting or other order lies lower."]}, "run_times": {"this_property": ["r²SCAN+U single point, 12 runs (spin-polarised): from 10 s (12 atoms, 72 k-points) to 30 s (24 atoms, 48 k-points) on 4 vCPUs (AMD EPYC), summing to 4.0 min.", "r²SCAN+U single point, 3 runs (24 atoms, spin-polarised): from 8 s (48 k-points) to 12 s (45 k-points) on 16 vCPUs, summing to 28 s.", "UppASD, classical Heisenberg Monte Carlo temperature scan with the model's ground state and spin waves (4 spins and 36 couplings per cell, supercells of some thousands of spins): 30 s on 16 vCPUs (AMD EPYC).", "Together these used 31 vCPU-minutes."]}}